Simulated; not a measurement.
{"material": "amorphous Si₈₀B₂₀ oxynitride with 72% N", "family": "silicate glasses and oxynitrides", "design": {"base": "Si", "second": "B", "second_percent": 20, "third": null, "third_percent": 0, "fourth": null, "fourth_percent": 0, "nitrogen": 72}, "nominal_atomic_percent": {"B": 8.34, "N": 41.96, "O": 16.32, "Si": 33.37}, "method": "One cell of this glass, which learned potentials quenched from the melt and DFT then relaxed. One cell's values scatter about the glass's. Springs kept the hot anions from pairing. So fast a quench leaves more disorder than a real glass has, and the composition may really crystallise or unmix. VASP then calculated the cells in r²SCAN+rVV10 at one k-point, without spin. A cell counts as relaxed if no force is over 0.15 eV/Å. A learned potential proposes how the ions follow a strain or a field, and directions in which it slides are pinned. That can leave one cell's modulus a fifth too high. The moduli are Voigt's averages, an upper bound. Neighbours are counted within 1.32 times the cation's usual distance to its three nearest anions, and their means are over the cations. The mean bond length averages each kind of bond's median. The formation energy is from the elements' crystals and molecules, whose runs had their own cutoff and k-meshes, with no correction. The electrons' responses are plain r²SCAN's. The spectrum is of independent electrons on a finer mesh, with the empty bands raised by HSE06's shift. Tauc's line is fitted where α is 30,000 to 200,000 per cm, and no gap is given where it ends well below the cells' lowest transitions. The index is at 633 nm, from ε∞ in a finite field, with that spectrum's dispersion.", "check_against_measurements": {"summary": "Against measurements on dense films and bulk glasses of oxides and oxynitrides, this method's mean error, and its root-mean-square error in a change, were: density 1% low and 5% (45 cases); Young's modulus 18% low and 21% (29 cases); index 1% high and 3% (34 cases); dielectric constant κ 3% low and 37% (76 cases); Tauc gap 13% low and 23% (31 cases, and 1 with no value). Over amorphous materials of all sorts, they were 1% high and 2% for 50 bond lengths, and 1% high and 13% for 53 coordination numbers. No formation energy or thermal conductivity was compared.", "properties": {"density": {"bar": "met", "least_change_taken_as_resolved": "12%"}, "Young's modulus": {"bar": "missed, with an error in a change of 21% (23% among films), against a bar of 11% and 64% for predicting no change", "least_change_taken_as_resolved": "26%"}, "refractive index": {"bar": "missed, with an error in a change of 4.1% among films, against a bar of 3.5% and 19% for predicting no change", "least_change_taken_as_resolved": "7%"}, "dielectric constant κ": {"bar": "missed, with an error in a change of 37% (45% among films), against a bar of 15% and 90% for predicting no change", "least_change_taken_as_resolved": "57%"}, "Tauc gap": {"bar": "missed, with an error in a change of 23%, against a bar of 9% and 39% for predicting no change", "least_change_taken_as_resolved": "26%"}, "mean bond length": {"bar": "missed, with an error in a change of 2.7% among films, against a bar of 2% and 22% for predicting no change", "least_change_taken_as_resolved": "4%"}, "mean coordination number": {"bar": "missed, with an error in a change of 13% (15% among films), against a bar of 10% and 69% for predicting no change", "least_change_taken_as_resolved": "17%"}}}, "atoms_in_the_cell": {"B": 9, "N": 43, "O": 17, "Si": 34}, "density_g_per_cm3": 2.874, "youngs_modulus_gpa": 221.802, "mean_coordination": 3.814, "mean_bond_length_angstrom": 1.675, "formation_energy_ev_per_atom": -1.498, "static_dielectric_constant": 6.893, "refractive_index": 1.904, "tauc_gap_ev": 4.243, "bulk_modulus_gpa": 152.67, "shear_modulus_gpa": 88.166, "electronic_dielectric_constant": 3.534, "hse06_gap_between_levels_at_gamma_ev": 4.005, "failures": [], "structure_from_the_learned_potential": {"cubic_cell_side_angstrom": 10.368, "positions_angstrom": {"B": [[7.921, 0.124, 2.757], [0.706, 4.199, 7.429], [2.097, 0.254, 1.611], [5.837, 9.145, 2.782], [3.758, 2.626, 4.788], [1.862, 1.408, 3.937], [1.105, 0.393, 5.61], [8.208, 1.993, 4.692], [0.856, 8.32, 1.263]], "N": [[5.149, 7.999, 0.579], [3.849, 2.47, 6.205], [4.261, 1.213, 8.343], [4.851, 10.15, 5.751], [1.475, 0.544, 2.866], [0.709, 7.643, 10.312], [1.52, 0.326, 8.887], [1.547, 9.525, 0.925], [6.336, 3.181, 7.239], [3.183, 0.93, 0.868], [0.4, 4.518, 6.056], [7.529, 4.09, 2.366], [7.402, 6.575, 0.93], [1.687, 2.61, 9.781], [0.968, 1.746, 5.034], [4.017, 6.301, 9.272], [7.874, 8.539, 9.799], [6.711, 5.811, 8.654], [4.916, 10.201, 2.769], [8.606, 1.652, 6.086], [2.944, 8.697, 8.869], [0.379, 2.758, 7.523], [8.91, 3.227, 4.461], [9.523, 0.785, 9.718], [7.181, 0.631, 8.32], [0.566, 8.204, 2.712], [6.513, 7.664, 5.838], [9.313, 0.151, 2.315], [4.15, 3.988, 8.705], [7.439, 1.312, 3.59], [1.837, 6.601, 4.711], [5.276, 2.497, 1.987], [1.307, 5.201, 8.462], [7.148, 9.36, 2.229], [5.46, 7.798, 3.148], [2.246, 10.345, 6.433], [0.172, 9.736, 5.078], [3.305, 1.418, 4.111], [3.728, 7.832, 6.463], [9.516, 7.186, 5.672], [4.959, 5.358, 2.031], [5.437, 8.926, 8.3], [7.395, 5.897, 4.288]], "O": [[2.659, 3.653, 1.753], [2.92, 7.119, 2.173], [3.167, 5.233, 6.692], [2.951, 8.945, 4.041], [8.371, 3.268, 8.416], [1.031, 8.13, 7.174], [3.981, 3.725, 4.037], [7.785, 1.813, 1.034], [9.199, 9.309, 7.552], [5.604, 0.377, 0.15], [9.915, 5.449, 3.657], [0.028, 2.542, 1.372], [8.129, 5.28, 6.662], [0.68, 4.972, 0.653], [4.579, 6.033, 4.741], [9.275, 6.045, 9.212], [6.121, 4.265, 0.107]], "Si": [[7.676, 2.043, 7.454], [0.452, 5.995, 9.765], [4.761, 0.946, 1.463], [4.163, 3.817, 2.401], [5.961, 6.782, 4.402], [8.48, 9.951, 8.883], [7.412, 4.459, 7.82], [5.279, 5.117, 9.37], [7.878, 6.736, 9.619], [0.169, 9.823, 3.288], [10.11, 2.813, 5.78], [4.515, 7.028, 1.921], [1.533, 9.118, 9.668], [9.346, 1.324, 1.013], [8.47, 4.66, 3.678], [5.283, 8.623, 6.58], [2.504, 8.771, 7.195], [0.274, 5.905, 5.06], [6.59, 5.128, 1.416], [3.293, 6.408, 5.622], [3.002, 5.239, 8.302], [7.927, 6.615, 5.767], [6.995, 2.46, 2.316], [3.987, 10.202, 4.185], [1.296, 3.468, 0.834], [4.727, 2.903, 7.583], [6.942, 8.269, 0.884], [10.075, 8.631, 6.329], [3.719, 0.818, 6.607], [5.654, 0.177, 8.901], [2.051, 7.717, 3.431], [4.401, 7.966, 9.368], [0.466, 1.701, 8.865], [2.772, 1.293, 9.602]]}}, "structure_relaxed_by_dft": {"cubic_cell_side_angstrom": 10.363, "positions_angstrom": {"B": [[7.907, 0.126, 2.757], [0.703, 4.199, 7.428], [2.076, 0.255, 1.603], [5.836, 9.135, 2.78], [3.752, 2.629, 4.789], [1.87, 1.412, 3.926], [1.106, 0.392, 5.623], [8.202, 1.994, 4.687], [0.831, 8.329, 1.265]], "N": [[5.147, 7.994, 0.583], [3.846, 2.471, 6.206], [4.261, 1.208, 8.337], [4.849, 10.139, 5.743], [1.477, 0.546, 2.867], [0.721, 7.63, 10.306], [1.509, 0.323, 8.864], [1.486, 9.55, 0.905], [6.33, 3.186, 7.247], [3.179, 0.901, 0.852], [0.404, 4.519, 6.056], [7.524, 4.087, 2.367], [7.394, 6.566, 0.922], [1.683, 2.605, 9.78], [0.981, 1.745, 5.036], [4.014, 6.3, 9.266], [7.874, 8.536, 9.793], [6.704, 5.811, 8.645], [4.91, 10.185, 2.75], [8.602, 1.667, 6.09], [2.955, 8.708, 8.875], [0.382, 2.757, 7.521], [8.913, 3.228, 4.455], [9.509, 0.786, 9.717], [7.179, 0.636, 8.316], [0.566, 8.209, 2.718], [6.527, 7.671, 5.829], [9.3, 0.167, 2.331], [4.144, 3.984, 8.705], [7.424, 1.316, 3.594], [1.856, 6.594, 4.707], [5.262, 2.501, 1.979], [1.302, 5.199, 8.465], [7.15, 9.352, 2.24], [5.457, 7.793, 3.148], [2.251, 10.33, 6.43], [0.175, 9.732, 5.088], [3.314, 1.419, 4.111], [3.741, 7.816, 6.475], [9.529, 7.179, 5.669], [4.955, 5.352, 2.028], [5.439, 8.925, 8.298], [7.411, 5.899, 4.276]], "O": [[2.649, 3.651, 1.749], [2.917, 7.11, 2.164], [3.161, 5.219, 6.693], [2.946, 8.942, 4.038], [8.374, 3.275, 8.419], [1.039, 8.125, 7.182], [3.953, 3.734, 4.034], [7.769, 1.814, 1.034], [9.192, 9.302, 7.544], [5.611, 0.365, 0.154], [9.927, 5.445, 3.655], [0.018, 2.545, 1.37], [8.124, 5.279, 6.649], [0.656, 4.965, 0.656], [4.606, 6.018, 4.762], [9.263, 6.034, 9.207], [6.119, 4.259, 0.099]], "Si": [[7.674, 2.049, 7.455], [0.445, 5.988, 9.761], [4.754, 0.941, 1.456], [4.154, 3.815, 2.397], [5.974, 6.78, 4.394], [8.475, 9.946, 8.879], [7.411, 4.465, 7.815], [5.273, 5.113, 9.36], [7.866, 6.73, 9.61], [0.164, 9.828, 3.298], [10.117, 2.816, 5.774], [4.514, 7.023, 1.923], [1.525, 9.115, 9.653], [9.333, 1.325, 1.017], [8.479, 4.653, 3.671], [5.29, 8.622, 6.58], [2.517, 8.764, 7.197], [0.294, 5.901, 5.056], [6.586, 5.119, 1.414], [3.308, 6.398, 5.626], [2.996, 5.235, 8.306], [7.936, 6.617, 5.754], [6.982, 2.461, 2.318], [3.99, 10.197, 4.169], [1.287, 3.466, 0.831], [4.72, 2.9, 7.584], [6.942, 8.264, 0.89], [10.078, 8.623, 6.331], [3.718, 0.816, 6.593], [5.657, 0.178, 8.9], [2.05, 7.712, 3.424], [4.405, 7.963, 9.368], [0.462, 1.698, 8.863], [2.764, 1.28, 9.588]]}}, "run_times": ["melt and quench on the learned potential PET-MAD-S 1.6 (with VASP's single points, to correct its pressure), 6 runs (98 to 103 atoms): 6,531 to 7,453 s each on 4 vCPUs (AMD EPYC).", "r²SCAN+rVV10 relaxation in VASP, 6 runs (98 to 103 atoms): 173 to 989 s each on 16 vCPUs (AMD EPYC, Intel Xeon).", "r²SCAN response to a field in VASP, 4 runs (98 to 103 atoms): 628 to 1,285 s each on 16 vCPUs (AMD EPYC).", "r²SCAN+rVV10 force constants in VASP, 4 runs (98 to 103 atoms): 352 to 701 s each on 16 vCPUs (AMD EPYC, Intel Xeon).", "r²SCAN+rVV10 elastic constants in VASP, 6 runs (98 to 103 atoms): 517 to 2,594 s each on 16 vCPUs (AMD EPYC, Intel Xeon).", "HSE06 levels in VASP, 4 runs (98 to 103 atoms): 84 to 173 s each on 16 vCPUs (AMD EPYC, Intel Xeon).", "r²SCAN optical spectrum in VASP, 4 runs (98 to 103 atoms): 356 to 730 s each on 16 vCPUs (AMD EPYC, Intel Xeon)."]}